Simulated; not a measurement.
{"formula": "La2Rh3PdGe4", "space_group": "P-4m2", "property": "optical response and colour of a metal", "method": {"name": "r²SCAN", "program": "dft", "known_error": "In our tests on 21 metals, its reflectance near 633 nm missed the measured one by 4 percentage points in the median, but by 19 to 28 in copper, TiN and AuAl₂, and in an earlier test by 38 in VN."}, "notes": ["The spectrum is that of independent particles, without local fields or spin–orbit coupling. The free electrons' damping isn't calculated, but taken as 0.1 eV. The transitions between bands are smeared by 0.1 eV, and their lifetimes, which would smooth peaks and dips, are left out.", "A reflectance is a flat surface's at normal incidence, and the colour is that of its mirror reflection in daylight. They and ε are means over polarisations. The film is free-standing and has that mean ε, and the sunlight is AM1.5G. The sphere is far smaller than the wavelength, and a value for a range is a mean over photon energy.", "r²SCAN misplaces the f levels of La, so the transitions from or to them are unreliable.", "The lowest plasmon is taken as the first energy at which ε₁ rises through zero with an ε₂ under 2, or under 5 if that zero is sharp. The strongest peak of energy loss can lie far higher. Over 8 eV ε₁ often grazes zero, so the plasmon can be many eV wide, and another zero could have counted. Its energy hasn't been tested against measurement."], "structure": {"cell": {"a": 4.337, "c": 10.018}, "sites": [["La", "2g", 0, 0.5, 0.2573], ["Rh", "1a", 0, 0, 0], ["Rh", "2g", 0, 0.5, 0.6241], ["Pd", "1b", 0.5, 0.5, 0], ["Ge", "1c", 0.5, 0.5, 0.5], ["Ge", "1d", 0, 0, 0.5], ["Ge", "2g", 0, 0.5, 0.8697]], "relaxed_in": "r²SCAN", "starting_structure": "a calculated one from the Alexandria database"}, "values": {"unscreened_plasma_energy_of_free_electrons_eV": 3.93, "least_unscreened_plasma_energy_over_polarisations_eV": 2.49, "polarisation_of_plasmon_and_onset": "across c", "lowest_plasmon_eV": 12.8, "interband_onset_eV": null, "reflectance_percent": {"450 nm": 42, "550 nm": 42, "633 nm": 50, "650 nm": 53}, "permittivity_at_633_nm": {"ε1": -3.2, "ε2": 10}, "interband_ε2": {"0.5 eV": 71, "0.75 eV": 56, "1 eV": 38, "1.25 eV": 26, "1.5 eV": 14, "2 eV": 9.9, "3 eV": 9.5, "5 eV": 8.0}, "plasmonic_quality_−ε1/ε2_at_633_nm": 0.31, "colour_CIELAB": {"L*": 72, "a*": 5, "b*": 2, "C*": 5}, "sunlight_absorbed_by_an_opaque_piece_percent": 41, "daylight_through_a_10_nm_film_percent": 40, "width_of_hyperbolic_range_eV": 0.0, "absorption_of_a_small_sphere_in_water_um2_per_um3": {"400 to 700 nm": 22, "700 to 1350 nm": 6.5}, "mean_interband_ε2_from_800_to_2500_nm": 40}, "ground_state": {"method": "r²SCAN", "program": "dft", "energy_above_hull_meV_per_atom": 35, "magnetic_order": "none"}, "notes_on_the_results": {"notes": ["The free electrons' plasma energy is 3.93 eV (4.5 across c and 2.5 along c). The plasmon is given for light polarised across c, where the crystal conducts best. That polarisation's ε₁ first rises through zero at 2.21 eV, but with an ε₂ of 10 that is too damped to count as a plasmon. The lowest zero that is sharp, or has little loss, is the plasmon at 12.80 eV.", "For light polarised across c, the ε₂ of the transitions between bands is already over 1 at 0.3 eV, the lowest energy that is looked at, so no onset is given. A clear window, in which it stays under 1 just above the plasmon, is looked for only where the plasmon lies under 5 eV.", "At 633 nm, depending on the polarisation, it reflects 50% across c and 52% along c, a contrast of 2 points.", "The absorption of a small sphere of it in water has no strong, clear peak between 0.5 and 5 eV, but rises to 53 μm² per μm³ by 5 eV. The sphere's plasmon needs ε₁ near −3.5 and a small ε₂.", "From 4.82 eV to 6.31 eV, ε₁ is negative for one polarisation and positive for another, and that is the widest of several such stretches. But to count as hyperbolic it has to be larger in size than ε₂ in both, and no such range is 0.05 eV wide. Within that stretch it comes nearest at 5.00 eV, where ε is 1.0 + 7.5i across c and −1.2 + 9.2i along c."]}, "run_times": {"this_property": ["r²SCAN single point with independent-particle optics (10 atoms, 294 k-points, 147-point k-mesh for the optics, 176 bands, k·p interpolation between the k-points): 1.9 min on 4 vCPUs (AMD EPYC)."]}}